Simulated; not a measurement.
{"formula": "Ba3V2O8", "space_group": "R-3m", "property": "the band gap in LAK, TASK, mTASK or HLE17, semilocal stand-ins for a hybrid", "method": {"name": "a meta-GGA made for gaps, starting from the crystal as relaxed in r²SCAN", "program": "VASP 6.6.1", "settings": {"functional": "HLE17"}, "run_in": "HLE17", "in_general": "Each meta-GGA is self-consistent on the ground state's structure and magnetic order, without spin–orbit coupling. Against measured gaps, our mean signed errors for s–p semiconductors and for insulators over 4.5 eV were: TASK +0.1 and −0.5 eV, mTASK +0.4 and +0.5, LAK −0.2 and −2.4, HLE17 −0.3 and −1.7, and r²SCAN −0.6 and −2.5. All were low for oxides with empty d shells, and TASK averaged −0.7 in oxides and fluorides. VASP gives the levels, and our own scripts find the band edges. Any check in GPAW calls Libxc through a wrapper of our own for LAK and HLE17, and makes some of its PAW files afresh.", "caveats": ["HLE17's authors scaled its exchange and correlation empirically, partly to match semiconductors' measured band gaps, and this crystal may have been among those used."]}, "structure": {"cell": {"a": 5.79, "c": 21.344}, "sites": [["Ba", "3a", 0, 0, 0], ["Ba", "6c", 0, 0, 0.2051], ["V", "6c", 0, 0, 0.4072], ["O", "6c", 0, 0, 0.3276], ["O", "18h", 0.161, 0.839, 0.5657]], "relaxed_in": "r²SCAN", "starting_structure": "a measured one from the Crystallography Open Database"}, "values": {"band_gap_in_HLE17_in_eV": 3.82, "excess_of_the_least_direct_gap_over_the_band_gap_in_HLE17_in_eV": 0.14}, "notes_on_the_results": {"notes": ["Band gap in HLE17, by VASP, on the structure that r²SCAN gave: 3.82 eV, indirect, from the zone-boundary point k = (0, 0, 1.5) to the zone-boundary point k = (0.5, 0, 0.5). The least direct gap is 3.96 eV, at a point near k = (0.29, 0, 1.2). Here k is in the reciprocal axes of the conventional cell.", "Band gap in r²SCAN itself, by our DFT code in the ground state: 4.19 eV, indirect, from the zone-boundary point k = (0, 0, 1.5) to the zone-boundary point k = (0.5, 0, 0.5)."]}, "run_times": {"this_calculation": ["VASP, HLE17 ground state and band-edge search (13 atoms, 4×4×4 k-mesh): 6.2 min on 16 vCPUs (AMD EPYC)."]}}